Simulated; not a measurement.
{"film": "amorphous InGaZnO₄ (cooled at 3 K/ps)", "defect": "one added H", "method": "Plane-wave PAW DFT in VASP 6.6.1, with the potentials In_d, Ga_d_GW, Zn, O and H, at 450 eV, in a periodic amorphous cell of about 72 metal atoms, made self-consistent at the one k-point (¼, ¼, ¼). Each run begins with a rough one in PBEsol, which in a charged cell gives a BRMIX warning, as it starts from neutral atoms. Every run is a single point at a structure that r²SCAN relaxed in our DFT code, in a cell that a learned potential had quenched. A defect's structure is a minimum from a search about one site. It needn't be the lowest there, nor its charge the stable one. The cell has one defect for about 100 O, and a uniform background cancels any charge. Its O are matched to the perfect film's by the least movement, which also names any vacant site, and a distance from the defect is from the nearest of that site and its H. r²SCAN and LAK are meta-GGAs, and HSE06 is a screened hybrid. A shift is a core electron's binding energy, as XPS sees it, less its element's mean in the perfect cell. An initial-state shift has no hole, and is that of the depth of r²SCAN's 1s level, for the metals too. A shift with the hole comes from the cost in total energy of taking an electron from one atom's O 1s, In 3d, Ga 2p or Zn 2p shell and out of the cell, while the valence electrons relax, without spin, and the atoms and the other core electrons are held. That cost less the 1s level's depth is set against its mean over eight O, or two atoms of that metal, drawn at random from the perfect cell, and the difference is added to the initial-state shift. A defect's cell is aligned with the perfect one on the levels of the half of the atoms that lie furthest from the defect. The atoms described are any hydroxyl's O, the nearest metal to any H on metal and, where electrons are trapped, the nearby metal or pair of metals whose spheres gain most s electrons in r²SCAN. Beside an H, those must also match the metals that hold the electrons in our DFT code. If that leaves no O or no metal, the most changed one is added, which is that within 4 Å whose 1s level the defect moves most, up or down. In, Ga and Zn count as bonded to O within 2.65, 2.35 and 2.5 Å, and to H within 2.45, 2.2 and 2.25, and H to O within 1.3.", "film's_making": "The film is modelled by 8 cubic, periodic and stoichiometric cells of 168 atoms, with no surface and no hydrogen of their own. A learned potential cooled each from a melt, at 3 K/ps from 1,900 to 700 K, at no pressure. r²SCAN relaxed the cells to zero pressure, though a cube keeps a shear stress of about 1 GPa, and aged them: it put a vacancy (neutral, and +2) or a proton at each O, or a hydride beside each metal atom, relaxed, undid that and relaxed again, and kept any form that was over 0.04 eV lower with no O–O or metal–metal bond. A wider search can still find lower ones. A sputtered or ALD film isn't made so, and its structure may differ.", "known_errors": "An initial-state shift can have the wrong sign beside a defect: in our first 450 or so defects, r²SCAN's hole added 0.4 to 1.0 eV at a hydroxyl, and took 0.3 to 1.0 eV from a metal with trapped electrons, 0.2 ± 0.1 from a hydride's metal and 0.1 ± 0.2 from an O beside a vacancy. Beside a charged defect that was alone, with no free carriers, the shifts would be roughly 0.2 eV higher for each positive charge and lower for each negative one, which can be 100% of them, and that isn't added. The few drawn atoms leave the zero of the shifts with a hole unsure by about 0.04 eV, or 8% of a shift of 0.5 eV. In five defects' cells, a cutoff of 600 eV or four k-points moved r²SCAN's shifts by at most 0.01 eV, or 2% of their mean size. Between gases, such shifts were within about 5% of those of PySCF with all electrons, though each metal had only two or three gases. No larger cell was tried, and no second code has repeated a film.", "lab_check": "Against hydroxyls' measured O 1s shifts in eight crystalline hydroxides and oxyhydroxides, r²SCAN's were 14% (0.16 eV) off on average, mostly too small, which passes our bar of 25%. LAK's and HSE06's were 12% off. In amorphous InGaZnO₄, ZnGa₂O₄ and ZnAl₂O₄, seven separations of O 1s from a metal's line, less the same in that metal's own oxide, were 92% (0.23 eV) off in r²SCAN, which misses that bar, though the sources themselves scatter by 0.1 to 0.3 eV. The shifts of metal–metal bonds in GaSe and InSe had the right sign and were 33% too small, but are too few for a test. No shift at a vacancy or a hydride was checked.", "series": "XPS shifts: added H atoms in amorphous InGaZnO₄ (cooled at 3 K/ps)", "cell": {"name": "cell 1, site 140", "atoms_with_no_defect": "In24 Ga24 Zn24 O96", "side_Å": 12.86, "film's_density_g/cm³": 5.88}, "charge": "−1", "hydrogen_is": "a hydroxyl", "atoms_within_4_Å_of_the_defect_or_described_below,_by_their_numbers_in_this_cell,_xyz_in_Å": "H 168: 0.00 0.00 0.00; O 160: -0.11 0.69 -0.71; O 124: 0.20 -1.25 1.02; Ga 35: -0.68 -0.37 -2.11; In 18: 1.01 0.25 2.29; Zn 49: 0.88 2.41 -0.50; Ga 38: 0.98 -2.47 -0.14; O 89: 0.00 -2.08 -1.75; O 140: -2.48 -1.24 0.12; Ga 41: -1.83 -1.04 1.80; O 90: 1.57 2.04 1.34; O 163: -1.07 0.42 2.67; O 84: -2.49 0.13 -2.27; Zn 60: -3.45 0.31 -0.40; O 123: 3.03 -0.12 1.90; O 146: 2.80 -2.21 -0.51; O 148: 0.01 0.27 -3.69; Ga 44: 3.40 1.38 0.76; O 95: -0.57 3.71 0.37; In 9: -2.33 2.94 1.20; O 153: 2.67 0.23 -2.95; Ga 45: -1.55 2.04 3.54", "about_this_form": ["In r²SCAN this form's highest filled level lies over the conduction edge or within 0.3 eV of it, so in a larger cell the band may take its electrons.", "Its H is bonded as at charge +1, and metals nearby trap the two further electrons. Except in Ga-rich films with no In, such forms nearly always lie over their site's form at +1 in HSE06, even with the Fermi level at the conduction edge.", "The film doesn't go back once this defect is undone, so its changes include a lasting rearrangement."], "atoms": [{"line": "O 1s of atom 160", "is": "a hydroxyl's O", "neighbours_(and_how_many_O_each_metal_has)": "Ga at 1.84 Å (4 O), Zn at 2.00 Å (5 O); H at 1.001 Å", "from_the_defect_Å": 1.0, "in_the_perfect_film": "Ga at 1.81 Å (4 O), Zn at 1.94 Å (5 O), In at 2.20 Å (6 O)", "moved_from_there_Å": 0.53, "initial-state_shift_in_r²SCAN_eV": 0.41, "of_which_the_change_from_the_perfect_film_eV": 0.85, "shift_with_the_hole_eV": {"r²SCAN": 1.14, "LAK": 1.29, "HSE06": 1.16}}, {"line": "In 3d of atom 9", "is": "a metal with a share of the trapped electrons", "neighbours": "O at 2.09, 2.09 and 2.15 Å; nearest metal Ga at 2.62 Å", "from_the_defect_Å": 3.93, "in_the_perfect_film": "O at 2.07, 2.09, 2.17, 2.23 and 2.27 Å; nearest metal In at 3.24 Å", "moved_from_there_Å": 0.59, "s_electrons_gained_in_r²SCAN": 0.21, "initial-state_shift_in_r²SCAN_eV": -0.1, "of_which_the_change_from_the_perfect_film_eV": -0.5, "shift_with_the_hole_eV": {"r²SCAN": -0.69, "LAK": -0.74, "HSE06": -0.78}}, {"line": "Ga 2p of atom 45", "is": "a metal with a share of the trapped electrons", "neighbours": "O at 1.88, 1.90, 1.98 and 2.01 Å; nearest metal In at 2.62 Å", "from_the_defect_Å": 4.37, "in_the_perfect_film": "O at 1.89, 1.89, 1.90, 1.94 and 2.10 Å; nearest metal Ga at 2.78 Å", "moved_from_there_Å": 1.59, "s_electrons_gained_in_r²SCAN": 0.06, "initial-state_shift_in_r²SCAN_eV": 0.27, "of_which_the_change_from_the_perfect_film_eV": -0.05, "shift_with_the_hole_eV": {"r²SCAN": -0.21, "LAK": -0.26, "HSE06": -0.23}}], "other_atoms_within_4_Å": {"columns": "the atom (and its neighbours), its distance from the defect in Å, its initial-state shift in r²SCAN, and the change in that from the perfect film, in eV", "rows": ["O 124 (InGa2, was In2Ga) 1.63 -0.33 0.15", "Ga 35 (4 O) 2.25 0.23 0.19", "In 18 (5 O, was 6 O) 2.51 -0.15 0.11", "Zn 49 (5 O) 2.61 -0.27 -0.01", "Ga 38 (4 O) 2.66 -0.04 0.02", "O 89 (InGa2) 2.71 0.38 0.10", "O 140 (GaZn2) 2.77 -0.33 0.10", "Ga 41 (5 O, was 4 O) 2.77 -0.05 0.16", "O 90 (In2GaZn) 2.90 -0.07 0.37", "O 163 (InGa2, was In2Ga) 2.91 0.10 0.12", "O 84 (Ga2Zn2) 3.37 0.72 0.00", "Zn 60 (4 O) 3.49 0.24 0.01", "O 123 (In2GaZn) 3.58 -0.29 -0.07", "O 146 (In2GaZn) 3.61 -0.06 -0.20", "O 148 (Ga2Zn) 3.70 0.07 0.04", "Ga 44 (5 O) 3.75 -0.02 0.10", "O 95 (In2Zn2) 3.77 -0.32 -0.30", "O 153 (InGaZn) 3.99 -0.15 0.09"]}, "initial-state_shifts_in_r²SCAN_of_the_cell's_95_O_other_than_a_hydroxyl's": {"mean_change_from_the_perfect_film_of_the_11_within_4_Å_eV": 0.04, "greatest_eV": {"here": 0.8, "at_the_same_sites_in_the_perfect_film": 0.87}, "number_over_+0.8_eV": {"here": 0, "at_the_same_sites_in_the_perfect_film": 1}}, "rough_addition_to_the_shifts_beside_the_defect_if_it_were_alone,_with_no_background_or_free_carriers,_as_a_point_charge_in_the_film's_calculated_static_permittivity_eV": -0.21, "mean_seconds_for_one_hole_on_16_vCPUs,_with_the_last_two_starting_from_r²SCAN's_orbitals": {"the start in PBEsol": 235, "r²SCAN": 392, "LAK": 483, "HSE06": 2519}, "run_times": ["r²SCAN ground state, with core levels and field gradients, in VASP, 2 runs (168 to 169 atoms): 471 to 573 s each on 16 vCPUs (AMD EPYC, Intel Xeon).", "single points with a core hole in r²SCAN, then LAK, then HSE06, in VASP, 3 runs (169 atoms): 2,869 to 4,777 s each on 16 vCPUs (AMD EPYC, Intel Xeon).", "LAK ground state, with core levels and field gradients, in VASP (169 atoms): 907 s on 16 vCPUs (AMD EPYC).", "HSE06 ground state, with core levels and field gradients, in VASP (169 atoms): 3,286 s on 16 vCPUs (AMD EPYC)."]}